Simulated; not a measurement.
{"formula": "K3Tl4InI8", "space_group": "R-3m", "property": "Bader charges", "method": {"name": "r²SCAN+rVV10, with Bader's analysis of the density", "program": "our DFT code", "known_error": "In our tests on over 100 crystals, our DFT code's and VASP's mean charges of an element differed by 0.01 e in the median, and by about 0.3 e at most, in perchlorates, where our DFT code's match a calculation with all the electrons."}, "notes": ["A Bader charge is not an oxidation state: in a salt it's usually smaller, and in an alloy it also counts how the atoms share the space.", "Our own script averages the atoms' charges, and gives any maximum of the density on a bond between two like atoms of a non-metal or metalloid to those atoms.", "The values leave out spin–orbit coupling.", "The remaining notes are on the crystal's structure and ground state.", "Without spin–orbit coupling, the gap in r²SCAN+rVV10 of a halide of Tl or Pb is typically about 10% too narrow.", "With spin–orbit coupling a gap in r²SCAN+rVV10 is usually too narrow, so it needn't be nearer the real one than the gap without."], "values": {"mean_charges_e": {"K": 0.82, "Tl": 0.6, "In": 0.63, "I": -0.69}, "mean_basin_volumes_Å3": {"K": 22.6, "Tl": 34.1, "In": 33.0, "I": 55.1}}, "structure": {"cell": {"a": 9.845, "c": 24.242}, "sites": [["K", "9d", 0.5, 0, 0.5], ["Tl", "3a", 0, 0, 0], ["Tl", "9e", 0.5, 0, 0], ["In", "3b", 0, 0, 0.5], ["I", "6c", 0, 0, 0.2496], ["I", "18h", 0.1664, 0.8336, 0.5826]], "relaxed_in": "r²SCAN+rVV10", "starting_structure": "a calculated one from the Alexandria database"}, "ground_state": {"method": "r²SCAN+rVV10", "program": "our DFT code", "energy_above_hull_meV_per_atom": 22, "magnetic_order": "none"}, "run_times": {"this_property": ["Our DFT code, r²SCAN+rVV10 single point with Bader charges (16 atoms, 4×4×4 k-mesh): 60 s on 4 vCPUs (Intel Xeon)."]}}